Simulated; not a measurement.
{"formula": "GeVO4", "space_group": "Cmmm", "property": "magnetic ordering temperature, exchange couplings and magnons", "method": {"name": "r²SCAN+U (U = 1 eV on V) fit to collinear orders' energies, with a classical Monte Carlo", "program": "The DFT code and UppASD 6.0.2", "known_error": "On oxides and fluorides with a U it was mostly too low, and came within a quarter of the measured ordering temperature for 7 of 9 in our first test but only 1 of 11 in a second, where it gave 0.1 to 2 times the measured one, and it was far too high for a ferromagnetic iodide."}, "notes": ["The couplings are from the energies of collinear orders, with the relaxed crystal held. 20 runs were made, in cells of up to 24 atoms. The k-meshes have 36 to 84 points.", "The magnons are from linear spin-wave theory without anisotropy.", "The Curie–Weiss temperature is much rougher than an ordering temperature, and can have the wrong sign where couplings compete.", "A coupling's neighbours are the number of such pairs that an atom of its first site has, on average.", "With the same couplings, quantum spins S would have mean-field and Curie–Weiss temperatures (S + 1)/S times as large as these classical ones.", "With a U the couplings and magnons may still be too strong. Classical spins order too low, which can hide that in the temperature.", "The remaining notes are on the crystal's structure and ground state.", "r²SCAN+U can choose the wrong magnetic order, or give one to a crystal that really has none.", "A U can give moments to a compound with one d electron that really has none, as it does the metal SrVO₃, and VO₂, whose ions really pair."], "values": {"neel_temperature_K": 13, "mean_field_temperature_K": 56, "curie_weiss_temperature_K": -62, "model_keeps_the_order": true, "magnon_bandwidth_meV": 25, "fastest_magnon_speed_km_per_s": 11, "slowest_magnon_speed_km_per_s": 2.5, "mean_spins_with_what_they_induce_μB": {"V": 1.0}, "chief_couplings": [{"pair": "V–V", "distance_Å": 2.91, "neighbours": 2, "spins": "opposed", "J_meV": -8.0}, {"pair": "V–V", "distance_Å": 4.44, "neighbours": 4, "spins": "opposed", "J_meV": 0.24}, {"pair": "V–V", "distance_Å": 5.31, "neighbours": 8, "spins": "parallel", "J_meV": 0.18}, {"pair": "V–V", "distance_Å": 5.83, "neighbours": 2, "spins": "parallel", "J_meV": -1.0}, {"pair": "V–V", "distance_Å": 6.91, "neighbours": 4, "spins": "opposed", "J_meV": -0.04}]}, "structure": {"cell": {"a": 6.27, "b": 6.276, "c": 2.913}, "sites": [["Ge", "2a", 0, 0, 0], ["V", "2c", 0.5, 0, 0.5], ["O", "4g", 0.2986, 0, 0], ["O", "4j", 0, 0.1958, 0.5]], "relaxed_in": "r²SCAN+U (U = 1 eV on V)", "starting_structure": "a calculated one from the Open Quantum Materials Database"}, "ground_state": {"method": "r²SCAN+U", "program": "dft", "energy_above_hull_meV_per_atom": 4, "magnetic_order": "antiferromagnetic"}, "notes_on_the_results": {"notes": ["They are fitted to E = −Σ J e·e over pairs of unit vectors, so a positive J favours parallel spins. There are 7 couplings, out to 6.9 Å, which take in those of longer bonds. Of the couplings, 2 are too small to tell from none, and taken as none. The fit misses the energies by 0.07 meV per spin, where those energies span 18 meV per spin.", "All of one atom's couplings add up to: V +14.6 meV. In such a sum each counts as positive where it favours this order. In the model, parallel spins lie 15 meV per spin above this order, with the structure held.", "In the model this order is stable against every small turn, so no spiral, canting or other order lies lower."]}, "run_times": {"this_property": ["r²SCAN+U single point, 20 runs (spin-polarised): from 8 s (12 atoms, 72 k-points) to 45 s (24 atoms, 48 k-points) on 4 vCPUs (AMD EPYC), summing to 6.8 min.", "UppASD, classical Heisenberg Monte Carlo temperature scan with the model's ground state and spin waves (2 spins and 20 couplings per cell, supercells of some thousands of spins): 19 s on 16 vCPUs (AMD EPYC).", "Together these used 32 vCPU-minutes."]}}